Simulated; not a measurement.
{"formula": "Ga2V2O7", "space_group": "C2/c", "property": "magnetic ordering temperature, exchange couplings and magnons", "method": {"name": "r²SCAN+U (U = 1 eV on V) fit to collinear orders' energies, with a classical Monte Carlo", "program": "The DFT code and UppASD 6.0.2", "known_error": "On oxides and fluorides with a U it was mostly too low, and came within a quarter of the measured ordering temperature for 7 of 9 in our first test but only 1 of 11 in a second, where it gave 0.1 to 2 times the measured one, and it was far too high for a ferromagnetic iodide."}, "notes": ["These values belong to the calculated collinear order, which may well not be the real one, and another order would have others.", "The couplings are from the energies of collinear orders, with the relaxed crystal held. 24 runs were made, in cells of up to 44 atoms. The k-meshes have 36 to 72 points.", "The model leaves out anisotropy, which can hold a collinear order against a small gain.", "The Curie–Weiss temperature is much rougher than an ordering temperature, and can have the wrong sign where couplings compete.", "A coupling's neighbours are the number of such pairs that an atom of its first site has, on average.", "With the same couplings, quantum spins S would have mean-field and Curie–Weiss temperatures (S + 1)/S times as large as these classical ones.", "With a U the couplings and magnons may still be too strong. Classical spins order too low, which can hide that in the temperature.", "The remaining notes are on the crystal's structure and ground state.", "r²SCAN+U can choose the wrong magnetic order, or give one to a crystal that really has none.", "A U can give moments to a compound with one d electron that really has none, as it does the metal SrVO₃, and VO₂, whose ions really pair."], "caution": "The crystal's structure or ground state is in some doubt; see the notes after the results.", "structure": {"cell": {"a": 6.426, "b": 8.319, "c": 10.155, "beta": 105.02}, "sites": [["Ga", "8f", 0.0394, 0.1777, 0.4899], ["V", "8f", 0.2394, 0.4756, 0.1973], ["O", "4e", 0, 0.4998, 0.25], ["O", "8f", 0.053, 0.0263, 0.6313], ["O", "8f", 0.1882, 0.2969, 0.1085], ["O", "8f", 0.2231, 0.3423, 0.5915]], "relaxed_in": "r²SCAN+U (U = 1 eV on V)", "starting_structure": "a calculated one from the Alexandria database"}, "values": {"curie_temperature_K": null, "mean_field_temperature_K": null, "curie_weiss_temperature_K": 298, "model_keeps_the_order": false, "magnon_bandwidth_meV": null, "mean_spins_with_what_they_induce_μB": {"V": 1.0}, "chief_couplings": [{"pair": "V–V", "distance_Å": 3.24, "neighbours": 1, "J_meV": -1.2}, {"pair": "V–V", "distance_Å": 3.51, "neighbours": 1, "J_meV": 75.9}, {"pair": "V–V", "distance_Å": 4.29, "neighbours": 2, "J_meV": 0.04}, {"pair": "V–V", "distance_Å": 4.39, "neighbours": 1, "J_meV": 0.8}, {"pair": "V–V", "distance_Å": 5.26, "neighbours": 2, "J_meV": 0.26}, {"pair": "V–V", "distance_Å": 5.52, "neighbours": 1, "J_meV": 0.1}, {"pair": "V–V", "distance_Å": 5.86, "neighbours": 1, "J_meV": 0.07}, {"pair": "V–V", "distance_Å": 6.1, "neighbours": 1, "J_meV": -0.7}, {"pair": "V–V", "distance_Å": 6.2, "neighbours": 1, "J_meV": 0.38}, {"pair": "V–V", "distance_Å": 6.43, "neighbours": 2, "J_meV": 0.29}, {"pair": "V–V", "distance_Å": 6.46, "neighbours": 2, "J_meV": 0.06}, {"pair": "V–V", "distance_Å": 6.96, "neighbours": 2, "J_meV": 0.14}, {"pair": "V–V", "distance_Å": 7.09, "neighbours": 2, "J_meV": 0.02}]}, "ground_state": {"method": "r²SCAN+U", "program": "dft", "energy_above_hull_meV_per_atom": 74, "magnetic_order": "ferromagnetic", "kind_of_order_is_decided_in_this_method": false}, "notes_on_the_results": {"notes": ["They are fitted to E = −Σ J e·e over pairs of unit vectors, so a positive J favours parallel spins. There are 16 couplings, out to 7.2 Å, which take in those of longer bonds. Of the couplings, 3 are too small to tell from none, and taken as none. The fit misses the energies by 0.02 meV per spin, where those energies span 78 meV per spin.", "All of one atom's couplings add up to: V +76.9 meV.", "Cooled in UppASD, the model ends in a spiral with a period of about 15 Å, 0.46 meV per spin below this order. That gain is 1.2% of the cooled state's energy. In that state the V–V pairs at 3.24 Å that are parallel in this order have a mean cosine of −0.81, and the V–V pairs at 6.10 Å that are parallel in this order have a mean cosine of −0.86.", "In a classical Monte Carlo (UppASD) it is disordered even at a twenty-fifth of the 301 K of mean field, so no ordering temperature or magnons are given. Its couplings of over a twentieth of the strongest join the spins only into small groups.", "The remaining notes are on the crystal's structure and ground state.", "The magnetic order is undecided, since the lowest states are too close to rank with confidence.", "The gap depends on the order: in r²SCAN+U and on the same k-points, another state, with opposed spins and no net moment, has a gap that is 0.25 eV wider."]}, "run_times": {"this_property": ["r²SCAN+U single point, 24 runs (spin-polarised): from 12 s (44 atoms, 36 k-points) to 86 s (44 atoms, 48 k-points) on 16 vCPUs (AMD EPYC), summing to 13 min.", "UppASD, classical Heisenberg Monte Carlo temperature scan with the model's ground state (4 spins and 38 couplings per cell, supercells of some thousands of spins): 10 s on 16 vCPUs (Intel Xeon).", "Together these used 3.5 vCPU-hours."]}}